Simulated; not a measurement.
{"material": "amorphous Hf₀.₇Y₀.₃O₁.₈₅ on 4H-SiC", "family": "amorphous insulators on GaN and silicon carbide", "design": {"channel": "4H-SiC", "host": "Hf", "guest": "Y", "share": 0.3, "nitrogen": 0}, "what": "one periodic stack of amorphous Hf₀.₇Y₀.₃O₁.₈₅ and 4H-SiC(0001), with two interfaces", "formula": "Hf23Y10C120H24O73Si120", "method": "Quenched from the melt with the learned potential PET-MAD, and partly relaxed in r²SCAN with the channel's inner planes held. The barriers use this stack's line-up, HSE06 edges for the channel, and dielectric-dependent PBE0 edges for the vibrating glass. The channel is two mirrored halves, whose backs are capped with hydrogen and face each other across a gap.", "check_against_measurements": {"summary": "Barriers for holes were compared with 18 photoemission values from three groups, mostly of simple oxides on GaN. A change of insulator within one group's values was 0.63 eV off, against 1.03 eV for predicting no change, but among the metal oxides alone it was hardly better than predicting no change. Barriers for electrons failed the same check (1.6 eV off, no better than no change), and oxynitrides, the interface's own dipole and the other properties are unchecked.", "properties": {"barrier for holes": {"bar": "missed, with an error in a change of 0.63 eV, where 0.5 was allowed and predicting no change gives 1.03", "least_change_taken_as_resolved": "0.65 eV"}}, "failed": {"barrier for electrons": "an error in a change of 1.63 eV, against a bar of 0.50 and 1.60 for predicting no change"}}, "known_limit": "Against 12 measured cases on GaN and SiC, ten of this method's conduction edges were within about 0.8 eV, as often high as low. MgO's was about 3 eV too low, and that of an oxide of Al and Ti 1.5 eV too high. So a change in the barrier for electrons between insulators was no better than predicting none.", "caveats": ["By our own rule, a cell is partly crystallised if its cations' strongest Bragg peak is over half a perfect crystal's. Glassy ones have 0.15 to 0.4 of it, and some lie between.", "The hybrid's gaps of these glasses can miss those of real films by about 2 eV either way. Silica's is 9.9 eV against a measured 8.9 (Afanas'ev and Stesmans, 2000), and MgO's barriers on GaN are 2.3 eV for holes and 0.1 for electrons, against a measured 1.2 and 2.8 (Supardan and colleagues, 2019)."], "against_photoemission": "This very pair wasn't compared. In the check's HfO₂ on 4H-SiC, the insulator's conduction edge over the channel's valence edge is 0.23 eV above one group's measured value, and the barrier for holes is 0.57 eV above one group's measured value. This design may miss by another amount.", "quench_ps": 13.8, "partly_crystallised": false, "strongest_bragg_peak_of_the_cations": 0.498, "barriers_ev": {"electrons": 0.928, "holes": 2.122}, "r2scan_gap_at_one_k_point_ev": 2.244, "largest_force_left_ev_angstrom": 0.084, "structure_from_learned_potential": {"lattice_angstrom": [[9.228, 5.328, 0.0], [-9.228, 5.328, 0.0], [0.0, 0.0, 44.244]], "sites_fractional": [["Si", 0.0002, 0.505, 0.6193], ["Si", 0.1665, 0.8358, 0.6196], ["Si", 0.0032, 0.003, 0.6201], ["Si", 0.1686, 0.3372, 0.6197], ["Si", 0.3357, 0.6728, 0.6202], ["Si", 0.3354, 0.1767, 0.6196], ["Si", 0.5006, 0.5054, 0.6185], ["Si", 0.6684, 0.8361, 0.6206], ["Si", 0.5018, 0.0061, 0.6202], ["Si", 0.6689, 0.3377, 0.6187], ["Si", 0.8347, 0.671, 0.6181], ["Si", 0.8339, 0.1675, 0.6179], ["C", 0.1688, 0.6708, 0.6055], ["C", 0.3343, 0.0054, 0.6068], ["C", 0.1676, 0.1702, 0.6051], ["C", 0.3342, 0.5051, 0.6053], ["C", 0.5032, 0.8393, 0.6061], ["C", 0.5023, 0.3389, 0.605], ["C", 0.6675, 0.6708, 0.6052], ["C", 0.8344, 0.0001, 0.6054], ["C", 0.6668, 0.1691, 0.6048], ["C", 0.8341, 0.5039, 0.6046], ["C", 0.0019, 0.8363, 0.6049], ["C", 0.0011, 0.3371, 0.6059], ["Si", 0.1671, 0.6673, 0.5627], ["Si", 0.3333, 0.0008, 0.563], ["Si", 0.1667, 0.1672, 0.5626], ["Si", 0.3332, 0.5009, 0.5626], ["Si", 0.5009, 0.8347, 0.5629], ["Si", 0.5002, 0.3342, 0.5624], ["Si", 0.6666, 0.6677, 0.5624], ["Si", 0.8333, 0.9995, 0.5627], ["Si", 0.6663, 0.1666, 0.5623], ["Si", 0.8335, 0.5006, 0.5622], ["Si", 0.0005, 0.8339, 0.5624], ["Si", 0.0004, 0.3342, 0.5628], ["C", 0.1667, 0.5, 0.5484], ["C", 0.3333, 0.8333, 0.5484], ["C", 0.1667, 1.0, 0.5484], ["C", 0.3333, 0.3333, 0.5484], ["C", 0.5, 0.6667, 0.5484], ["C", 0.5, 0.1667, 0.5484], ["C", 0.6667, 0.5, 0.5484], ["C", 0.8333, 0.8333, 0.5484], ["C", 0.6667, 1.0, 0.5484], ["C", 0.8333, 0.3333, 0.5484], ["C", 0.0, 0.6667, 0.5484], ["C", 0.0, 0.1667, 0.5484], ["Si", 0.1667, 0.5, 0.5056], ["Si", 0.3333, 0.8333, 0.5056], ["Si", 0.1667, 1.0, 0.5056], ["Si", 0.3333, 0.3333, 0.5056], ["Si", 0.5, 0.6667, 0.5056], ["Si", 0.5, 0.1667, 0.5056], ["Si", 0.6667, 0.5, 0.5056], ["Si", 0.8333, 0.8333, 0.5056], ["Si", 0.6667, 1.0, 0.5056], ["Si", 0.8333, 0.3333, 0.5056], ["Si", 0.0, 0.6667, 0.5056], ["Si", 0.0, 0.1667, 0.5056], ["C", 0.1667, 0.6667, 0.4913], ["C", 0.3333, 0.0, 0.4913], ["C", 0.1667, 0.1667, 0.4913], ["C", 0.3333, 0.5, 0.4913], ["C", 0.5, 0.8333, 0.4913], ["C", 0.5, 0.3333, 0.4913], ["C", 0.6667, 0.6667, 0.4913], ["C", 0.8333, 0.0, 0.4913], ["C", 0.6667, 0.1667, 0.4913], ["C", 0.8333, 0.5, 0.4913], ["C", 0.0, 0.8333, 0.4913], ["C", 0.0, 0.3333, 0.4913], ["Si", 0.1667, 0.6667, 0.4487], ["Si", 0.3333, 0.0, 0.4487], ["Si", 0.1667, 0.1667, 0.4487], ["Si", 0.3333, 0.5, 0.4487], ["Si", 0.5, 0.8333, 0.4487], ["Si", 0.5, 0.3333, 0.4487], ["Si", 0.6667, 0.6667, 0.4487], ["Si", 0.8333, 0.0, 0.4487], ["Si", 0.6667, 0.1667, 0.4487], ["Si", 0.8333, 0.5, 0.4487], ["Si", 0.0, 0.8333, 0.4487], ["Si", 0.0, 0.3333, 0.4487], ["C", 1.0, 0.5, 0.4346], ["C", 0.1667, 0.8333, 0.4346], ["C", 0.0, 0.0, 0.4346], ["C", 0.1667, 0.3333, 0.4346], ["C", 0.3333, 0.6667, 0.4346], ["C", 0.3333, 0.1667, 0.4346], ["C", 0.5, 0.5, 0.4346], ["C", 0.6667, 0.8333, 0.4346], ["C", 0.5, 1.0, 0.4346], ["C", 0.6667, 0.3333, 0.4346], ["C", 0.8333, 0.6667, 0.4346], ["C", 0.8333, 0.1667, 0.4346], ["Si", 1.0, 0.5, 0.3918], ["Si", 0.1667, 0.8333, 0.3918], ["Si", 0.0, 0.0, 0.3918], ["Si", 0.1667, 0.3333, 0.3918], ["Si", 0.3333, 0.6667, 0.3918], ["Si", 0.3333, 0.1667, 0.3918], ["Si", 0.5, 0.5, 0.3918], ["Si", 0.6667, 0.8333, 0.3918], ["Si", 0.5, 1.0, 0.3918], ["Si", 0.6667, 0.3333, 0.3918], ["Si", 0.8333, 0.6667, 0.3918], ["Si", 0.8333, 0.1667, 0.3918], ["C", 0.1667, 0.6667, 0.3775], ["C", 0.3333, 0.0, 0.3775], ["C", 0.1667, 0.1667, 0.3775], ["C", 0.3333, 0.5, 0.3775], ["C", 0.5, 0.8333, 0.3775], ["C", 0.5, 0.3333, 0.3775], ["C", 0.6667, 0.6667, 0.3775], ["C", 0.8333, 0.0, 0.3775], ["C", 0.6667, 0.1667, 0.3775], ["C", 0.8333, 0.5, 0.3775], ["C", 0.0, 0.8333, 0.3775], ["C", 0.0, 0.3333, 0.3775], ["H", 0.1667, 0.6667, 0.3533], ["H", 0.3333, 0.0, 0.3533], ["H", 0.1667, 0.1667, 0.3533], ["H", 0.3333, 0.5, 0.3533], ["H", 0.5, 0.8333, 0.3533], ["H", 0.5, 0.3333, 0.3533], ["H", 0.6667, 0.6667, 0.3533], ["H", 0.8333, 0.0, 0.3533], ["H", 0.6667, 0.1667, 0.3533], ["H", 0.8333, 0.5, 0.3533], ["H", 0.0, 0.8333, 0.3533], ["H", 0.0, 0.3333, 0.3533], ["Si", 0.0014, 0.5028, 0.9986], ["Si", 0.1654, 0.8363, 0.9992], ["Si", 0.9959, 0.0019, 0.9976], ["Si", 0.1663, 0.3328, 0.0076], ["Si", 0.3338, 0.6709, 0.9988], ["Si", 0.3324, 0.166, 0.9993], ["Si", 0.5035, 0.4968, 0.9982], ["Si", 0.6662, 0.8288, 0.0003], ["Si", 0.5037, 0.0008, 0.9997], ["Si", 0.6632, 0.3301, 0.9983], ["Si", 0.8347, 0.6675, 0.9994], ["Si", 0.8308, 0.1653, 0.9993], ["C", 0.1669, 0.6683, 0.0137], ["C", 0.3342, 0.0001, 0.0134], ["C", 0.1642, 0.1648, 0.0142], ["C", 0.3354, 0.5018, 0.0122], ["C", 0.5002, 0.8316, 0.0142], ["C", 0.4988, 0.3319, 0.014], ["C", 0.666, 0.6634, 0.0143], ["C", 0.8312, 0.9993, 0.0137], ["C", 0.6678, 0.1679, 0.0143], ["C", 0.8332, 0.4984, 0.0129], ["C", 0.9998, 0.8373, 0.0133], ["C", 0.9993, 0.3341, 0.0136], ["Si", 0.1668, 0.6676, 0.0564], ["Si", 0.3338, 0.9999, 0.0563], ["Si", 0.1659, 0.1653, 0.0575], ["Si", 0.3347, 0.5012, 0.057], ["Si", 0.5, 0.8333, 0.0567], ["Si", 0.5005, 0.3333, 0.0565], ["Si", 0.6668, 0.6657, 0.0567], ["Si", 0.8324, 0.9993, 0.0565], ["Si", 0.6665, 0.1668, 0.0566], ["Si", 0.8331, 0.4998, 0.0561], ["Si", 0.9997, 0.8341, 0.0563], ["Si", 0.999, 0.3335, 0.0574], ["C", 0.1667, 0.5, 0.071], ["C", 0.3333, 0.8333, 0.071], ["C", 0.1667, 1.0, 0.071], ["C", 0.3333, 0.3333, 0.071], ["C", 0.5, 0.6667, 0.071], ["C", 0.5, 0.1667, 0.071], ["C", 0.6667, 0.5, 0.071], ["C", 0.8333, 0.8333, 0.071], ["C", 0.6667, 1.0, 0.071], ["C", 0.8333, 0.3333, 0.071], ["C", 0.0, 0.6667, 0.071], ["C", 0.0, 0.1667, 0.071], ["Si", 0.1667, 0.5, 0.1138], ["Si", 0.3333, 0.8333, 0.1138], ["Si", 0.1667, 1.0, 0.1138], ["Si", 0.3333, 0.3333, 0.1138], ["Si", 0.5, 0.6667, 0.1138], ["Si", 0.5, 0.1667, 0.1138], ["Si", 0.6667, 0.5, 0.1138], ["Si", 0.8333, 0.8333, 0.1138], ["Si", 0.6667, 1.0, 0.1138], ["Si", 0.8333, 0.3333, 0.1138], ["Si", 0.0, 0.6667, 0.1138], ["Si", 0.0, 0.1667, 0.1138], ["C", 0.1667, 0.6667, 0.1281], ["C", 0.3333, 0.0, 0.1281], ["C", 0.1667, 0.1667, 0.1281], ["C", 0.3333, 0.5, 0.1281], ["C", 0.5, 0.8333, 0.1281], ["C", 0.5, 0.3333, 0.1281], ["C", 0.6667, 0.6667, 0.1281], ["C", 0.8333, 0.0, 0.1281], ["C", 0.6667, 0.1667, 0.1281], ["C", 0.8333, 0.5, 0.1281], ["C", 0.0, 0.8333, 0.1281], ["C", 0.0, 0.3333, 0.1281], ["Si", 0.1667, 0.6667, 0.1707], ["Si", 0.3333, 0.0, 0.1707], ["Si", 0.1667, 0.1667, 0.1707], ["Si", 0.3333, 0.5, 0.1707], ["Si", 0.5, 0.8333, 0.1707], ["Si", 0.5, 0.3333, 0.1707], ["Si", 0.6667, 0.6667, 0.1707], ["Si", 0.8333, 0.0, 0.1707], ["Si", 0.6667, 0.1667, 0.1707], ["Si", 0.8333, 0.5, 0.1707], ["Si", 0.0, 0.8333, 0.1707], ["Si", 0.0, 0.3333, 0.1707], ["C", 1.0, 0.5, 0.1848], ["C", 0.1667, 0.8333, 0.1848], ["C", 0.0, 0.0, 0.1848], ["C", 0.1667, 0.3333, 0.1848], ["C", 0.3333, 0.6667, 0.1848], ["C", 0.3333, 0.1667, 0.1848], ["C", 0.5, 0.5, 0.1848], ["C", 0.6667, 0.8333, 0.1848], ["C", 0.5, 1.0, 0.1848], ["C", 0.6667, 0.3333, 0.1848], ["C", 0.8333, 0.6667, 0.1848], ["C", 0.8333, 0.1667, 0.1848], ["Si", 1.0, 0.5, 0.2276], ["Si", 0.1667, 0.8333, 0.2276], ["Si", 0.0, 0.0, 0.2276], ["Si", 0.1667, 0.3333, 0.2276], ["Si", 0.3333, 0.6667, 0.2276], ["Si", 0.3333, 0.1667, 0.2276], ["Si", 0.5, 0.5, 0.2276], ["Si", 0.6667, 0.8333, 0.2276], ["Si", 0.5, 1.0, 0.2276], ["Si", 0.6667, 0.3333, 0.2276], ["Si", 0.8333, 0.6667, 0.2276], ["Si", 0.8333, 0.1667, 0.2276], ["C", 0.1667, 0.6667, 0.2419], ["C", 0.3333, 0.0, 0.2419], ["C", 0.1667, 0.1667, 0.2419], ["C", 0.3333, 0.5, 0.2419], ["C", 0.5, 0.8333, 0.2419], ["C", 0.5, 0.3333, 0.2419], ["C", 0.6667, 0.6667, 0.2419], ["C", 0.8333, 0.0, 0.2419], ["C", 0.6667, 0.1667, 0.2419], ["C", 0.8333, 0.5, 0.2419], ["C", 0.0, 0.8333, 0.2419], ["C", 0.0, 0.3333, 0.2419], ["H", 0.1667, 0.6667, 0.2661], ["H", 0.3333, 0.0, 0.2661], ["H", 0.1667, 0.1667, 0.2661], ["H", 0.3333, 0.5, 0.2661], ["H", 0.5, 0.8333, 0.2661], ["H", 0.5, 0.3333, 0.2661], ["H", 0.6667, 0.6667, 0.2661], ["H", 0.8333, 0.0, 0.2661], ["H", 0.6667, 0.1667, 0.2661], ["H", 0.8333, 0.5, 0.2661], ["H", 0.0, 0.8333, 0.2661], ["H", 0.0, 0.3333, 0.2661], ["O", 0.7895, 0.3691, 0.8732], ["Hf", 0.2143, 0.4796, 0.8039], ["Hf", 0.7505, 0.5412, 0.8698], ["O", 0.6495, 0.3168, 0.9616], ["Y", 0.5147, 0.4175, 0.8063], ["O", 0.6652, 0.8271, 0.659], ["O", 0.6619, 0.0104, 0.7064], ["O", 0.796, 0.8128, 0.7175], ["O", 0.1013, 0.8548, 0.7168], ["Y", 0.7431, 0.2559, 0.9248], ["O", 0.8211, 0.8847, 0.7747], ["O", 0.0238, 0.0733, 0.8909], ["O", 0.1887, 0.5973, 0.7686], ["O", 0.643, 0.4607, 0.91], ["Y", 0.5539, 0.0692, 0.757], ["Hf", 0.3885, 0.9676, 0.8775], ["O", 0.2194, 0.8874, 0.8439], ["Hf", 0.3306, 0.3599, 0.6869], ["O", 0.8078, 0.571, 0.7078], ["O", 0.3717, 0.8877, 0.7172], ["O", 0.1834, 0.3409, 0.6562], ["Hf", 0.0244, 0.4203, 0.7391], ["O", 0.5182, 0.0524, 0.8386], ["Hf", 0.2086, 0.7757, 0.7495], ["O", 0.6423, 0.5735, 0.7672], ["O", 0.6743, 0.3317, 0.6553], ["O", 0.6611, 0.8126, 0.963], ["O", 0.4197, 0.794, 0.8606], ["O", 0.1017, 0.6104, 0.7157], ["Hf", 0.2088, 0.2086, 0.8674], ["O", 0.8908, 0.2239, 0.8417], ["Y", 0.021, 0.429, 0.8716], ["O", 0.8333, 0.6749, 0.6556], ["O", 0.5244, 0.6961, 0.7122], ["O", 0.0501, 0.3008, 0.7739], ["O", 0.1552, 0.8294, 0.9622], ["Hf", 0.5173, 0.8615, 0.8201], ["O", 0.7156, 0.0158, 0.9144], ["O", 0.4131, 0.6334, 0.8153], ["O", 0.7009, 0.8949, 0.8313], ["O", 0.263, 0.0651, 0.8878], ["Hf", 0.6338, 0.7506, 0.7538], ["Hf", 0.6711, 0.6381, 0.6876], ["O", 0.9707, 0.2931, 0.9109], ["Hf", 0.1606, 0.6826, 0.937], ["O", 0.9918, 0.022, 0.9612], ["Hf", 0.6788, 0.6395, 0.9333], ["Hf", 0.9226, 0.0988, 0.9268], ["O", 0.0705, 0.0311, 0.8335], ["O", 0.3205, 0.3867, 0.7822], ["O", 0.825, 0.7233, 0.896], ["O", 0.5315, 0.845, 0.7709], ["Y", 0.0308, 0.8681, 0.8731], ["O", 0.3496, 0.6926, 0.6569], ["Hf", 0.1925, 0.2439, 0.7506], ["Hf", 0.999, 0.664, 0.6848], ["O", 0.3357, 0.6814, 0.9613], ["Y", 0.8766, 0.0346, 0.6898], ["O", 0.0322, 0.7592, 0.774], ["Hf", 0.2442, 0.0253, 0.8118], ["Hf", 0.9798, 0.8987, 0.7482], ["O", 0.203, 0.39, 0.719], ["Hf", 0.4867, 0.8312, 0.6878], ["Y", 0.2969, 0.0231, 0.6896], ["O", 0.349, 0.835, 0.914], ["O", 0.5019, 0.5112, 0.6561], ["O", 0.8313, 0.6709, 0.9629], ["O", 0.5341, 0.1409, 0.9015], ["O", 0.9957, 0.522, 0.6558], ["O", 0.3534, 0.217, 0.8315], ["O", 0.8833, 0.2899, 0.7093], ["O", 0.1586, 0.8344, 0.6573], ["Hf", 0.6619, 0.417, 0.741], ["O", 0.511, 0.4943, 0.9613], ["O", 0.1428, 0.0563, 0.7743], ["O", 0.5221, 0.9975, 0.9635], ["O", 0.341, 0.1966, 0.6568], ["O", 0.5421, 0.6943, 0.9109], ["O", 0.202, 0.3938, 0.8471], ["O", 0.864, 0.4545, 0.7605], ["O", 0.538, 0.272, 0.7724], ["Y", 0.4291, 0.5874, 0.8696], ["O", 0.2875, 0.1942, 0.7151], ["O", 0.8253, 0.157, 0.6547], ["O", 0.0041, 0.0026, 0.6566], ["O", 0.0064, 0.0829, 0.7296], ["O", 0.0547, 0.521, 0.8221], ["O", 0.8414, 0.1774, 0.9628], ["O", 0.5322, 0.4555, 0.7104], ["O", 0.3343, 0.9436, 0.7789], ["O", 0.3158, 0.1647, 0.9636], ["O", 0.0153, 0.5092, 0.9618], ["Hf", 0.5331, 0.8585, 0.934], ["O", 0.5841, 0.2206, 0.7174], ["Y", 0.4365, 0.2643, 0.925], ["Y", 0.8902, 0.0628, 0.8108], ["Hf", 0.9296, 0.5814, 0.803], ["O", 0.9094, 0.6838, 0.8393], ["O", 0.7091, 0.1224, 0.794], ["O", 0.0645, 0.6319, 0.8969], ["O", 0.3382, 0.3635, 0.8948], ["Hf", 0.704, 0.2061, 0.6845], ["Hf", 0.7144, 0.2291, 0.8329], ["O", 0.5812, 0.5324, 0.8498], ["O", 0.7315, 0.4203, 0.8186], ["O", 0.5033, 0.0131, 0.6587]]}, "structure_after_r2scan": {"lattice_angstrom": [[9.228, 5.328, 0.0], [-9.228, 5.328, 0.0], [0.0, 0.0, 44.244]], "sites_fractional": [["Si", 0.9995, 0.5025, 0.6194], ["Si", 0.1653, 0.8334, 0.6198], ["Si", 0.0026, 0.0015, 0.6202], ["Si", 0.1678, 0.3351, 0.6199], ["Si", 0.3342, 0.67, 0.6201], ["Si", 0.3341, 0.1739, 0.6197], ["Si", 0.4992, 0.5026, 0.6186], ["Si", 0.6677, 0.834, 0.6205], ["Si", 0.5008, 0.0035, 0.6202], ["Si", 0.6683, 0.3357, 0.619], ["Si", 0.8341, 0.6688, 0.6182], ["Si", 0.8337, 0.1657, 0.6182], ["C", 0.1678, 0.6686, 0.6055], ["C", 0.3334, 0.0032, 0.607], ["C", 0.167, 0.1686, 0.6052], ["C", 0.3333, 0.5031, 0.6054], ["C", 0.5022, 0.837, 0.6062], ["C", 0.5014, 0.3366, 0.6053], ["C", 0.6668, 0.6687, 0.6055], ["C", 0.834, 0.9988, 0.6055], ["C", 0.6664, 0.1674, 0.6051], ["C", 0.8335, 0.502, 0.6047], ["C", 0.0011, 0.8347, 0.6052], ["C", 0.0005, 0.3351, 0.606], ["Si", 0.1668, 0.6669, 0.5628], ["Si", 0.3332, 0.0004, 0.5631], ["Si", 0.1666, 0.1668, 0.5627], ["Si", 0.333, 0.5005, 0.5627], ["Si", 0.5008, 0.8343, 0.563], ["Si", 0.5001, 0.3338, 0.5625], ["Si", 0.6666, 0.6671, 0.5625], ["Si", 0.8332, 0.9992, 0.5627], ["Si", 0.6662, 0.1663, 0.5625], ["Si", 0.8333, 0.5002, 0.5623], ["Si", 0.0003, 0.8335, 0.5625], ["Si", 0.0003, 0.3337, 0.5628], ["C", 0.1667, 0.5, 0.5484], ["C", 0.3333, 0.8333, 0.5484], ["C", 0.1667, 1.0, 0.5484], ["C", 0.3333, 0.3333, 0.5484], ["C", 0.5, 0.6667, 0.5484], ["C", 0.5, 0.1667, 0.5484], ["C", 0.6667, 0.5, 0.5484], ["C", 0.8333, 0.8333, 0.5484], ["C", 0.6667, 1.0, 0.5484], ["C", 0.8333, 0.3333, 0.5484], ["C", 0.0, 0.6667, 0.5484], ["C", 0.0, 0.1667, 0.5484], ["Si", 0.1667, 0.5, 0.5056], ["Si", 0.3333, 0.8333, 0.5056], ["Si", 0.1667, 1.0, 0.5056], ["Si", 0.3333, 0.3333, 0.5056], ["Si", 0.5, 0.6667, 0.5056], ["Si", 0.5, 0.1667, 0.5056], ["Si", 0.6667, 0.5, 0.5056], ["Si", 0.8333, 0.8333, 0.5056], ["Si", 0.6667, 1.0, 0.5056], ["Si", 0.8333, 0.3333, 0.5056], ["Si", 0.0, 0.6667, 0.5056], ["Si", 0.0, 0.1667, 0.5056], ["C", 0.1667, 0.6667, 0.4913], ["C", 0.3333, 0.0, 0.4913], ["C", 0.1667, 0.1667, 0.4913], ["C", 0.3333, 0.5, 0.4913], ["C", 0.5, 0.8333, 0.4913], ["C", 0.5, 0.3333, 0.4913], ["C", 0.6667, 0.6667, 0.4913], ["C", 0.8333, 0.0, 0.4913], ["C", 0.6667, 0.1667, 0.4913], ["C", 0.8333, 0.5, 0.4913], ["C", 0.0, 0.8333, 0.4913], ["C", 0.0, 0.3333, 0.4913], ["Si", 0.1667, 0.6667, 0.4487], ["Si", 0.3333, 0.0, 0.4487], ["Si", 0.1667, 0.1667, 0.4487], ["Si", 0.3333, 0.5, 0.4487], ["Si", 0.5, 0.8333, 0.4487], ["Si", 0.5, 0.3333, 0.4487], ["Si", 0.6667, 0.6667, 0.4487], ["Si", 0.8333, 0.0, 0.4487], ["Si", 0.6667, 0.1667, 0.4487], ["Si", 0.8333, 0.5, 0.4487], ["Si", 0.0, 0.8333, 0.4487], ["Si", 0.0, 0.3333, 0.4487], ["C", 1.0, 0.5, 0.4346], ["C", 0.1667, 0.8333, 0.4346], ["C", 0.0, 0.0, 0.4346], ["C", 0.1667, 0.3333, 0.4346], ["C", 0.3333, 0.6667, 0.4346], ["C", 0.3333, 0.1667, 0.4346], ["C", 0.5, 0.5, 0.4346], ["C", 0.6667, 0.8333, 0.4346], ["C", 0.5, 1.0, 0.4346], ["C", 0.6667, 0.3333, 0.4346], ["C", 0.8333, 0.6667, 0.4346], ["C", 0.8333, 0.1667, 0.4346], ["Si", 1.0, 0.5, 0.3918], ["Si", 0.1667, 0.8333, 0.3918], ["Si", 0.0, 0.0, 0.3918], ["Si", 0.1667, 0.3333, 0.3918], ["Si", 0.3333, 0.6667, 0.3918], ["Si", 0.3333, 0.1667, 0.3918], ["Si", 0.5, 0.5, 0.3918], ["Si", 0.6667, 0.8333, 0.3918], ["Si", 0.5, 1.0, 0.3918], ["Si", 0.6667, 0.3333, 0.3918], ["Si", 0.8333, 0.6667, 0.3918], ["Si", 0.8333, 0.1667, 0.3918], ["C", 0.1667, 0.6667, 0.3775], ["C", 0.3333, 0.0, 0.3775], ["C", 0.1667, 0.1667, 0.3775], ["C", 0.3333, 0.5, 0.3775], ["C", 0.5, 0.8333, 0.3775], ["C", 0.5, 0.3333, 0.3775], ["C", 0.6667, 0.6667, 0.3775], ["C", 0.8333, 0.0, 0.3775], ["C", 0.6667, 0.1667, 0.3775], ["C", 0.8333, 0.5, 0.3775], ["C", 0.0, 0.8333, 0.3775], ["C", 0.0, 0.3333, 0.3775], ["H", 0.1667, 0.6667, 0.3533], ["H", 0.3333, 0.0, 0.3533], ["H", 0.1667, 0.1667, 0.3533], ["H", 0.3333, 0.5, 0.3533], ["H", 0.5, 0.8333, 0.3533], ["H", 0.5, 0.3333, 0.3533], ["H", 0.6667, 0.6667, 0.3533], ["H", 0.8333, 0.0, 0.3533], ["H", 0.6667, 0.1667, 0.3533], ["H", 0.8333, 0.5, 0.3533], ["H", 0.0, 0.8333, 0.3533], ["H", 0.0, 0.3333, 0.3533], ["Si", 0.0003, 0.4999, 0.9992], ["Si", 0.1645, 0.8334, 0.9992], ["Si", 0.9957, 0.9999, 0.998], ["Si", 0.1657, 0.3308, 0.0076], ["Si", 0.3324, 0.6678, 0.9992], ["Si", 0.3317, 0.1639, 0.9996], ["Si", 0.5024, 0.4941, 0.9985], ["Si", 0.6649, 0.8261, 0.0002], ["Si", 0.5031, 0.998, 0.9996], ["Si", 0.6623, 0.3273, 0.9985], ["Si", 0.8332, 0.6653, 0.9994], ["Si", 0.8303, 0.1626, 0.9995], ["C", 0.1661, 0.6661, 0.014], ["C", 0.3338, 0.9978, 0.0133], ["C", 0.1638, 0.1632, 0.0144], ["C", 0.3347, 0.4995, 0.0125], ["C", 0.4994, 0.8295, 0.0142], ["C", 0.4983, 0.3296, 0.0141], ["C", 0.6653, 0.6616, 0.0144], ["C", 0.8302, 0.9966, 0.0138], ["C", 0.667, 0.1653, 0.0143], ["C", 0.8321, 0.4967, 0.0129], ["C", 0.9992, 0.8349, 0.0132], ["C", 0.9985, 0.3317, 0.014], ["Si", 0.1666, 0.6673, 0.0565], ["Si", 0.3339, 0.9995, 0.0562], ["Si", 0.1658, 0.1652, 0.0575], ["Si", 0.3344, 0.5006, 0.0571], ["Si", 0.4997, 0.8329, 0.0567], ["Si", 0.5005, 0.3328, 0.0564], ["Si", 0.6666, 0.6653, 0.0567], ["Si", 0.8321, 0.9987, 0.0564], ["Si", 0.6663, 0.1661, 0.0566], ["Si", 0.8329, 0.4994, 0.056], ["Si", 0.9995, 0.8337, 0.0562], ["Si", 0.9989, 0.333, 0.0574], ["C", 0.1667, 0.5, 0.071], ["C", 0.3333, 0.8333, 0.071], ["C", 0.1667, 1.0, 0.071], ["C", 0.3333, 0.3333, 0.071], ["C", 0.5, 0.6667, 0.071], ["C", 0.5, 0.1667, 0.071], ["C", 0.6667, 0.5, 0.071], ["C", 0.8333, 0.8333, 0.071], ["C", 0.6667, 1.0, 0.071], ["C", 0.8333, 0.3333, 0.071], ["C", 0.0, 0.6667, 0.071], ["C", 0.0, 0.1667, 0.071], ["Si", 0.1667, 0.5, 0.1138], ["Si", 0.3333, 0.8333, 0.1138], ["Si", 0.1667, 1.0, 0.1138], ["Si", 0.3333, 0.3333, 0.1138], ["Si", 0.5, 0.6667, 0.1138], ["Si", 0.5, 0.1667, 0.1138], ["Si", 0.6667, 0.5, 0.1138], ["Si", 0.8333, 0.8333, 0.1138], ["Si", 0.6667, 1.0, 0.1138], ["Si", 0.8333, 0.3333, 0.1138], ["Si", 0.0, 0.6667, 0.1138], ["Si", 0.0, 0.1667, 0.1138], ["C", 0.1667, 0.6667, 0.1281], ["C", 0.3333, 0.0, 0.1281], ["C", 0.1667, 0.1667, 0.1281], ["C", 0.3333, 0.5, 0.1281], ["C", 0.5, 0.8333, 0.1281], ["C", 0.5, 0.3333, 0.1281], ["C", 0.6667, 0.6667, 0.1281], ["C", 0.8333, 0.0, 0.1281], ["C", 0.6667, 0.1667, 0.1281], ["C", 0.8333, 0.5, 0.1281], ["C", 0.0, 0.8333, 0.1281], ["C", 0.0, 0.3333, 0.1281], ["Si", 0.1667, 0.6667, 0.1707], ["Si", 0.3333, 0.0, 0.1707], ["Si", 0.1667, 0.1667, 0.1707], ["Si", 0.3333, 0.5, 0.1707], ["Si", 0.5, 0.8333, 0.1707], ["Si", 0.5, 0.3333, 0.1707], ["Si", 0.6667, 0.6667, 0.1707], ["Si", 0.8333, 0.0, 0.1707], ["Si", 0.6667, 0.1667, 0.1707], ["Si", 0.8333, 0.5, 0.1707], ["Si", 0.0, 0.8333, 0.1707], ["Si", 0.0, 0.3333, 0.1707], ["C", 1.0, 0.5, 0.1848], ["C", 0.1667, 0.8333, 0.1848], ["C", 0.0, 0.0, 0.1848], ["C", 0.1667, 0.3333, 0.1848], ["C", 0.3333, 0.6667, 0.1848], ["C", 0.3333, 0.1667, 0.1848], ["C", 0.5, 0.5, 0.1848], ["C", 0.6667, 0.8333, 0.1848], ["C", 0.5, 1.0, 0.1848], ["C", 0.6667, 0.3333, 0.1848], ["C", 0.8333, 0.6667, 0.1848], ["C", 0.8333, 0.1667, 0.1848], ["Si", 1.0, 0.5, 0.2276], ["Si", 0.1667, 0.8333, 0.2276], ["Si", 0.0, 0.0, 0.2276], ["Si", 0.1667, 0.3333, 0.2276], ["Si", 0.3333, 0.6667, 0.2276], ["Si", 0.3333, 0.1667, 0.2276], ["Si", 0.5, 0.5, 0.2276], ["Si", 0.6667, 0.8333, 0.2276], ["Si", 0.5, 1.0, 0.2276], ["Si", 0.6667, 0.3333, 0.2276], ["Si", 0.8333, 0.6667, 0.2276], ["Si", 0.8333, 0.1667, 0.2276], ["C", 0.1667, 0.6667, 0.2419], ["C", 0.3333, 0.0, 0.2419], ["C", 0.1667, 0.1667, 0.2419], ["C", 0.3333, 0.5, 0.2419], ["C", 0.5, 0.8333, 0.2419], ["C", 0.5, 0.3333, 0.2419], ["C", 0.6667, 0.6667, 0.2419], ["C", 0.8333, 0.0, 0.2419], ["C", 0.6667, 0.1667, 0.2419], ["C", 0.8333, 0.5, 0.2419], ["C", 0.0, 0.8333, 0.2419], ["C", 0.0, 0.3333, 0.2419], ["H", 0.1667, 0.6667, 0.2661], ["H", 0.3333, 0.0, 0.2661], ["H", 0.1667, 0.1667, 0.2661], ["H", 0.3333, 0.5, 0.2661], ["H", 0.5, 0.8333, 0.2661], ["H", 0.5, 0.3333, 0.2661], ["H", 0.6667, 0.6667, 0.2661], ["H", 0.8333, 0.0, 0.2661], ["H", 0.6667, 0.1667, 0.2661], ["H", 0.8333, 0.5, 0.2661], ["H", 0.0, 0.8333, 0.2661], ["H", 0.0, 0.3333, 0.2661], ["O", 0.7844, 0.3526, 0.8732], ["Hf", 0.2107, 0.4676, 0.8037], ["Hf", 0.7456, 0.5256, 0.8694], ["O", 0.648, 0.3111, 0.962], ["Y", 0.5099, 0.3984, 0.8059], ["O", 0.6643, 0.8244, 0.659], ["O", 0.6588, 0.0029, 0.7067], ["O", 0.7913, 0.8015, 0.7174], ["O", 0.101, 0.848, 0.7171], ["Y", 0.7394, 0.2461, 0.9254], ["O", 0.8142, 0.8633, 0.7751], ["O", 0.0211, 0.0619, 0.8911], ["O", 0.1824, 0.5879, 0.7692], ["O", 0.6399, 0.4483, 0.9102], ["Y", 0.5525, 0.0538, 0.7556], ["Hf", 0.3866, 0.9566, 0.8773], ["O", 0.2177, 0.8752, 0.8437], ["Hf", 0.3269, 0.3523, 0.6867], ["O", 0.8066, 0.5626, 0.7082], ["O", 0.3705, 0.8773, 0.7174], ["O", 0.1809, 0.3369, 0.6564], ["Hf", 0.0208, 0.4115, 0.7388], ["O", 0.5231, 0.0444, 0.8402], ["Hf", 0.2052, 0.7662, 0.7494], ["O", 0.6341, 0.5554, 0.7669], ["O", 0.6732, 0.3297, 0.6557], ["O", 0.6572, 0.8066, 0.963], ["O", 0.42, 0.7848, 0.8603], ["O", 0.0972, 0.6019, 0.7159], ["Hf", 0.2056, 0.1947, 0.8671], ["O", 0.8892, 0.2083, 0.8414], ["Y", 0.0176, 0.4161, 0.8715], ["O", 0.8334, 0.6707, 0.6559], ["O", 0.5209, 0.6852, 0.7116], ["O", 0.0446, 0.2911, 0.7736], ["O", 0.1541, 0.8227, 0.9623], ["Hf", 0.5197, 0.8544, 0.8198], ["O", 0.714, 0.0065, 0.9147], ["O", 0.4075, 0.6227, 0.8155], ["O", 0.6976, 0.8754, 0.8318], ["O", 0.2592, 0.052, 0.8879], ["Hf", 0.6279, 0.7339, 0.7535], ["Hf", 0.6687, 0.6268, 0.6874], ["O", 0.97, 0.2853, 0.9115], ["Hf", 0.1576, 0.6745, 0.9374], ["O", 0.9919, 0.0194, 0.9616], ["Hf", 0.674, 0.6287, 0.933], ["Hf", 0.9205, 0.0908, 0.9268], ["O", 0.0637, 0.0136, 0.8339], ["O", 0.3138, 0.3699, 0.7828], ["O", 0.8189, 0.709, 0.8955], ["O", 0.5262, 0.8281, 0.7705], ["Y", 0.0263, 0.8544, 0.8733], ["O", 0.3462, 0.6871, 0.6569], ["Hf", 0.1844, 0.2328, 0.7504], ["Hf", 0.9982, 0.6584, 0.6845], ["O", 0.3327, 0.6754, 0.9617], ["Y", 0.8714, 0.0247, 0.6894], ["O", 0.0327, 0.7537, 0.7749], ["Hf", 0.2346, 0.0076, 0.8111], ["Hf", 0.9744, 0.8877, 0.7478], ["O", 0.1993, 0.3826, 0.7193], ["Hf", 0.4856, 0.8225, 0.6874], ["Y", 0.2986, 0.0178, 0.6897], ["O", 0.3441, 0.8228, 0.9137], ["O", 0.4988, 0.5062, 0.6563], ["O", 0.8277, 0.6674, 0.9628], ["O", 0.5286, 0.1258, 0.9028], ["O", 0.9948, 0.5161, 0.656], ["O", 0.3472, 0.198, 0.8311], ["O", 0.8746, 0.2811, 0.7101], ["O", 0.158, 0.8302, 0.6575], ["Hf", 0.658, 0.404, 0.7405], ["O", 0.5089, 0.4893, 0.9616], ["O", 0.1324, 0.0458, 0.7747], ["O", 0.5211, 0.9909, 0.9633], ["O", 0.3385, 0.1907, 0.6571], ["O", 0.5361, 0.6827, 0.911], ["O", 0.1996, 0.3824, 0.847], ["O", 0.8603, 0.4444, 0.7608], ["O", 0.5414, 0.2576, 0.7725], ["Y", 0.4271, 0.577, 0.8688], ["O", 0.2819, 0.1854, 0.7153], ["O", 0.8248, 0.1535, 0.6551], ["O", 0.0037, 0.9997, 0.6567], ["O", 0.9969, 0.0716, 0.7301], ["O", 0.048, 0.505, 0.8223], ["O", 0.8404, 0.172, 0.963], ["O", 0.5296, 0.4449, 0.7101], ["O", 0.3333, 0.9345, 0.7786], ["O", 0.313, 0.161, 0.9639], ["O", 0.0142, 0.5035, 0.9624], ["Hf", 0.5296, 0.8496, 0.9338], ["O", 0.5743, 0.2075, 0.7165], ["Y", 0.4315, 0.2515, 0.9249], ["Y", 0.8863, 0.0439, 0.8107], ["Hf", 0.9282, 0.5702, 0.8028], ["O", 0.9077, 0.6695, 0.8397], ["O", 0.6987, 0.0947, 0.7946], ["O", 0.0581, 0.6176, 0.8975], ["O", 0.3332, 0.3495, 0.8947], ["Hf", 0.6994, 0.1985, 0.6839], ["Hf", 0.7159, 0.2176, 0.832], ["O", 0.5738, 0.5119, 0.8498], ["O", 0.7303, 0.4087, 0.8186], ["O", 0.5023, 0.0083, 0.6589]]}, "definitions": "The barrier for holes is the channel's valence edge less the insulator's, and that for electrons is the insulator's conduction edge less the channel's. By our own rule, the glass's valence edge passes over one filled level for every 20 anions, which in oxides usually puts it 0.2 to 0.7 eV under the highest, and with nitrogen can put it further. Its conduction edge passes over up to as many empty levels that are spread over fewer than ten atoms.", "run_times": ["r²SCAN and HSE06 on the channel's crystal (8 atoms): 8 s on 16 vCPUs (Intel Xeon).", "melt, quench and vibrations of the glass with PET-MAD, 6 runs (97 atoms): 1,533 to 2,542 s each on 4 vCPUs (AMD EPYC).", "r²SCAN relaxation of the glass in the DFT code, 6 runs (97 atoms): 140 to 791 s each on 16 vCPUs (AMD EPYC, Intel Xeon).", "levels of the glass in the DFT code, once with HSE06 and twice with dielectric-dependent PBE0, 6 runs (97 atoms): 467 to 721 s each on 16 vCPUs (AMD EPYC, Intel Xeon).", "melt and quench of the insulator on the channel with PET-MAD, 10 runs (274 atoms): 787 to 1,891 s each on 16 vCPUs (AMD EPYC, Intel Xeon).", "r²SCAN relaxation of the stack in the DFT code, 10 runs (370 atoms): 219 to 894 s each on 16 vCPUs (AMD EPYC, Intel Xeon)."]}